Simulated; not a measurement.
{"formula": "Ti2Mn2CoIrSi2", "space_group": "P-4m2", "property": "magnetic ground state among collinear orders", "method": {"name": "r²SCAN", "program": "dft", "known_error": "On insulators without a U in our tests, it told rightly whether a magnet has a net moment or is an antiferromagnet in 124 of 135, missed measured ordered moments by 0.4 μB on average, and gave an order to 9 of 22 that really have none. Its competing phases and elements may have used any of our builds. Put on one zero, their energies agreed within 0.13 meV per atom in nine of ten, but about one magnetic run in fifty ended in another state."}, "notes": ["The values leave out spin–orbit coupling.", "r²SCAN puts the magnetic metals Cr, Fe and Co too low in energy beside many of their compounds, so one that has been made can seem unstable, most of all where that element is among its competing phases.", "In an intermetallic compound, boride, carbide or silicide of a transition metal, the gap in r²SCAN can be too wide as well as too narrow."], "values": {"magnetic_order": "none", "kind_of_order_is_decided_in_this_method": true, "net_moment_μB_per_formula_unit": 0.0}, "structure": {"cell": {"a": 4.088, "c": 5.794}, "sites": [["Ti", "2g", 0, 0.5, 0.2406], ["Mn", "1a", 0, 0, 0], ["Mn", "1c", 0.5, 0.5, 0.5], ["Co", "1b", 0.5, 0.5, 0], ["Ir", "1d", 0, 0, 0.5], ["Si", "2g", 0, 0.5, 0.7555]], "relaxed_in": "r²SCAN", "starting_structure": "a calculated one from the Open Quantum Materials Database"}, "ground_state": {"method": "r²SCAN", "program": "dft", "energy_above_hull_meV_per_atom": 94}, "notes_on_the_results": {"notes": ["No lower state came from starting with parallel or opposed spins."]}}